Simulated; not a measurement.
{"formula": "BaMgSi", "space_group": "Pnma", "property": "Seebeck coefficient against doping and temperature", "of": {"carriers": "holes"}, "method": {"name": "Boltzmann equation at a constant relaxation time, on HSE06's bands with spin–orbit coupling, as our own script fitted them to its levels and r²SCAN's", "program": "The DFT code and BoltzTraP2 26.3.1", "known_error": "In our tests on 16 doped crystals with gaps under 1 eV in r²SCAN, it missed 66 measured coefficients by 20 μV/K in the median, and nine in ten by under 70. Our checks add no k-points between the lines that a note describes, so a value can occasionally be off by several times what they show, above all where many bands cross near an edge, as in a supercell."}, "notes": ["Each mass is that of one parabolic band with as many holes and the same conductivity or Seebeck coefficient. Those are of the holes alone, and count the undoped crystal's own among them.", "The values without an axis are for grains of all orientations side by side.", "While one sign of carrier conducts, the coefficient depends on how the relaxation time changes with energy, and not on its length. The second set of values has scattering in proportion to the density of states, which in doped crystals missed measurements by more, nearly always falling short, and sometimes had the wrong sign.", "The highest power factor is sought among the dopings of 10¹⁷ to 10²¹ per cm³ that give the coefficient the carriers' own sign, and leave the Fermi level within 0.5 eV of the gap.", "Doping only moves the Fermi level in the static crystal's bands, which is crude at 10²¹ per cm³. Phonon drag and polarons are left out, and whether the crystal can be so doped or so heated isn't calculated."], "caution": "Some of these results are doubtful; see the notes after them.", "values": {"net_doping_per_cm3": [1e+18, 1e+19, 1e+20, 1e+21], "seebeck_coefficient_microvolt_per_K": {"300 K": [545, 349, 158, 37], "600 K": [169, 383, 228, 71], "900 K": [43, 148, 258, 98]}, "seebeck_coefficient_with_scattering_by_density_of_states_microvolt_per_K": {"300 K": [451, 267, 128, 14], "600 K": [null, 285, 186, 34], "900 K": [-103, -21, 197, 55]}, "seebeck_coefficient_by_axis_microvolt_per_K": {"a": {"300 K": [558, 360, 163, 37], "600 K": [233, 396, 232, 69], "900 K": [110, 203, 264, 95]}, "b": {"300 K": [535, 341, 158, 42], "600 K": [25, 361, 233, 81], "900 K": [-64, 48, 260, 113]}, "c": {"300 K": [544, 348, 155, 34], "600 K": [280, 392, 220, 63], "900 K": [130, 216, 253, 86]}}, "conductivity_over_relaxation_time_1e18_per_ohm_m_s": {"300 K": [0.072, 0.72, 6.9, 52], "600 K": [0.27, 0.7, 6.3, 50], "900 K": [1.5, 1.6, 5.9, 46]}, "conductivity_over_relaxation_time_by_axis_1e18_per_ohm_m_s": {"a": {"300 K": [0.059, 0.59, 5.9, 48], "600 K": [0.21, 0.6, 5.5, 45], "900 K": [1.1, 1.3, 5.2, 41]}, "b": {"300 K": [0.068, 0.67, 6.2, 51], "600 K": [0.31, 0.66, 5.8, 50], "900 K": [1.9, 1.9, 5.7, 48]}, "c": {"300 K": [0.091, 0.9, 8.7, 57], "600 K": [0.28, 0.84, 7.6, 54], "900 K": [1.4, 1.7, 6.8, 50]}}, "undoped_seebeck_coefficient_microvolt_per_K": {"300 K": 208, "600 K": 71, "900 K": 30}, "undoped_seebeck_coefficient_with_scattering_by_density_of_states_microvolt_per_K": {"300 K": null, "600 K": -158, "900 K": -111}, "undoped_seebeck_coefficient_by_axis_microvolt_per_K": {"a": {"300 K": 248, "600 K": 143, "900 K": 98}, "b": {"300 K": 14, "600 K": -77, "900 K": -76}, "c": {"300 K": 387, "600 K": 201, "900 K": 118}}, "undoped_conductivity_over_relaxation_time_1e18_per_ohm_m_s": {"300 K": 0.0026, "600 K": 0.26, "900 K": 1.5}, "undoped_conductivity_over_relaxation_time_by_axis_1e18_per_ohm_m_s": {"a": {"300 K": 0.002, "600 K": 0.2, "900 K": 1.1}, "b": {"300 K": 0.0029, "600 K": 0.32, "900 K": 1.9}, "c": {"300 K": 0.0027, "600 K": 0.25, "900 K": 1.4}}, "undoped_carriers_of_each_sign_per_cm3": {"300 K": 2.1e+16, "600 K": 2.1e+18, "900 K": 1.3e+19}, "fermi_level_below_the_valence_band_top_eV": {"300 K": [-0.09, -0.02, 0.05, 0.25], "600 K": [-0.19, -0.12, 0.01, 0.24], "900 K": [-0.21, -0.18, -0.05, 0.22]}, "conductivity_mass_in_electron_masses": {"300 K": [0.39, 0.39, 0.41, 0.54], "600 K": [0.44, 0.44, 0.45, 0.56], "900 K": [0.49, 0.49, 0.5, 0.61]}, "seebeck_mass_in_electron_masses": {"300 K": [1.5, 1.5, 1.4, 1.3], "600 K": [1.3, 1.3, 1.3, 1.2], "900 K": [1.3, 1.3, 1.3, 1.2]}, "highest_power_factor_over_relaxation_time_1e10_W_per_m_K2_s": {"300 K": 17, "600 K": 36, "900 K": 55}, "doping_at_that_power_factor_per_cm3": {"300 K": 9e+19, "600 K": 2e+20, "900 K": 4e+20}, "seebeck_coefficient_at_that_power_factor_microvolt_per_K": {"300 K": 164, "600 K": 161, "900 K": 161}, "gap_of_these_bands_eV": 0.37}, "structure": {"cell": {"a": 8.227, "b": 4.787, "c": 8.505}, "sites": [["Ba", "4c", 0.0125, 0.25, 0.18], ["Mg", "4c", 0.1411, 0.25, 0.5672], ["Si", "4c", 0.2989, 0.25, 0.8928]], "relaxed_in": "r²SCAN", "starting_structure": "a calculated one from the Open Quantum Materials Database"}, "ground_state": {"method": "r²SCAN", "program": "dft", "energy_above_hull_meV_per_atom": 53, "magnetic_order": "none"}, "notes_on_the_results": {"notes": ["The bands are r²SCAN's, corrected by a fit to HSE06's own levels at 46 k-points. Near the edges the fit misses a point that is left out of it by about 5 meV, on average.", "The bands have a gap of 0.37 eV, against a gap of 0.27 eV in r²SCAN with spin–orbit coupling. HSE06 was made self-consistent on a thin k-mesh, which can widen a narrow gap by about 0.05 eV.", "Within 0.3 eV of their top, the valence bands have maxima at Γ (one valley), at Γ (one valley, 0.04 eV lower), at a point near k = (0, 0.1, 0) (2 valleys, 0.05 eV lower) and at a point near k = (0, 0.04, 0) (2 valleys, 0.19 eV lower). Here k is in the reciprocal axes of the conventional cell. Valleys with a barrier of under 15 meV between them count as one. Where two bands cross, the interpolation can make the crossing look like a valley.", "The sums count the calculated bands' states within 1.2 eV of the band edges, with BoltzTraP2's limit on the Fermi function's argument (fd._FD_XMAX) set to 60. For the second set, our script finds the mean squared velocity at each energy in bins of 0.005 meV, on up to eight randomly shifted k-meshes.", "BoltzTraP2 interpolated the bands from 949 k-points that symmetry leaves distinct, and misses further points near the edges by about 3 meV. The crystal's lattice planes lie up to 8.5 Å apart, so each k-point near a band edge was put on a line of 16 across the zone, at right angles to those planes. As a check, the sums were repeated with lines of half as many, and with a Fourier series that is smoother from one line to the next, each time with other random shifts. That changes the given tables of Seebeck coefficients and conductivities by 5% or less, with a coefficient's size taken as at least 86 μV/K and at most 500. Any that it changes by over 5%, or doesn't give, is null, as is an axis's coefficient wherever its conductivity is. So is any mass or power factor that rests on one, or itself changes by over 10%, or whose best doping isn't settled.", "The undoped crystal's own electrons and holes change the coefficient by 10 μV/K or more up to 10¹⁹ per cm³ at 600 K and up to 10²⁰ at 900 K, and the second set's often at heavier doping and lower temperature too. Those values hang on the gap, and on giving electrons and holes the same relaxation time.", "The undoped values hang on the gap, and the coefficient above all on the assumption that electrons and holes have the same relaxation time. At 600 and 900 K the two sets disagree even in its sign, so the bands alone don't settle it. At 300 K they hold only for a perfect crystal, since a real one's defects can outnumber so few carriers.", "The remaining notes are on the crystal's structure and ground state.", "The crystal lies 53 meV per atom above another structure of this formula, a measured one (COD 9008329) in space group P4/nmm.", "In r²SCAN, a gap as narrow as this crystal's is often half the real one, or less."]}, "run_times": {"this_property": ["r²SCAN+SOC single point with band energies, 8 runs (12 atoms, 54 k-points): from 12 s (bands at 11 k-points) to 36 s (bands at 94 k-points) on 16 vCPUs (AMD EPYC), summing to 3.1 min.", "Gaussian-process model of a hybrid's correction to the bands, 3 runs: 1 to 2 s each on 4 vCPUs (Intel Xeon), summing to 5 s.", "HSE06+SOC single point with band energies, 2 runs (12 atoms, 12 k-points, light settings): 1.9 min (bands at 17 k-points) and 2.2 min (bands at 21 k-points) on 16 vCPUs (AMD EPYC).", "r²SCAN+SOC single point with band energies, 5 runs (12 atoms, 54 k-points): from 73 s to 3.9 min (both of those: bands at 124 k-points) on 16 vCPUs (Intel Xeon), summing to 13 min.", "BoltzTraP2, band interpolation and Boltzmann transport, 3 runs (12 atoms, 10 bands): from 14 s to 30 s (both of those: 949 irreducible k-points) on 4 vCPUs (AMD EPYC), summing to 70 s.", "BoltzTraP2, band interpolation and search for valleys (12 atoms, 10 bands, 332 irreducible k-points): 8 s on 4 vCPUs (AMD EPYC).", "Together these used 5.4 vCPU-hours."]}}